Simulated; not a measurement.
{"formula": "Ag2In2SeS3", "space_group": "C2", "property": "quasiparticle band gap", "method": {"name": "G₀W₀ from r²SCAN with the DFT code's correction for the incomplete basis, without phonons or spin–orbit coupling, but for the values that name the coupling", "program": "The DFT code, with the basis correction from", "known_error": "In our tests on 29 compounds of Ag, G₀W₀ from r²SCAN with the basis correction and the self-energy's diagonal alone missed 16 measured band gaps by 0.2 eV on average (by 7% in the median) and by 0.4 at worst, and was too wide in 4 and too narrow in 12. It lay from 0.27 eV below to 0.70 eV above the 13 measured optical gaps, which excitons can lower, and differed from them by 9% in the median. Spin–orbit coupling was included in those tests."}, "notes": ["For the gap with spin–orbit coupling, each band edge is moved as the coupling moves it in r²SCAN."], "values": {"band_gap_eV": 1.56, "gap_type": "direct", "valence_top_at": "Γ", "conduction_bottom_at": "Γ", "least_direct_gap_eV": 1.56, "numerical_error_eV": 0.25, "quasiparticle_weight_at_valence_top": 0.75, "quasiparticle_weight_at_conduction_bottom": 0.79, "gap_between_the_same_states_in_r²SCAN_eV": 0.74, "gap_between_the_same_states_with_bare_exchange_eV": 7.1, "band_gap_with_spin_orbit_eV": 1.55, "least_direct_gap_with_spin_orbit_eV": 1.55}, "structure": {"cell": {"a": 12.827, "b": 5.879, "c": 5.974, "beta": 117.4}, "sites": [["Ag", "4c", 0.1346, 0, 0.8647], ["In", "4c", 0.1251, 0.4866, 0.377], ["Se", "2a", 0, 0.7459, 0], ["S", "2b", 0, 0.2502, 0.5], ["S", "4c", 0.2479, 0.2338, 0.2631]], "relaxed_in": "r²SCAN+rVV10", "starting_structure": "a calculated one from the Open Quantum Materials Database"}, "ground_state": {"method": "r²SCAN+rVV10", "program": "dft", "energy_above_hull_meV_per_atom": 7, "band_gap_eV": 0.69, "magnetic_order": "none"}, "notes_on_the_results": {"notes": ["G₀W₀ starts from r²SCAN without rVV10, whose gap on this structure is 0.74 eV.", "On 128 k-points, with the screening and the empty bands cut off at 100 eV, G₀W₀'s gap is an unconverged 1.18 eV between the final edge states. Extrapolating the mesh, from 64 and 128 points, changes that by +0.04 eV. The DFT code's own correction for the incomplete basis, taken from two further runs on 64 k-points, one without it and one with it and with the program's own choice of bands and screening cutoff, changes it by +0.34 eV. The numerical error is about ±0.25 eV, mostly from the basis. The basis's share of that error isn't measured for this crystal, but is taken as 40% of the correction, and at least 0.25 eV.", "The compact d levels of Ag converge very slowly with the basis in GW, so where they form a band edge, the gap rests on the DFT code's correction for that basis, and may be off by a few tenths of an eV.", "Spin–orbit coupling changes r²SCAN's gap by under 0.02 eV.", "As is usual, this G₀W₀ takes only the self-energy's diagonal, and linearises the quasiparticle equation. The weights Z are from the runs without the basis correction.", "The DFT code gives the quasiparticle levels and their correction for the basis, and our own scripts extrapolate them in k-points and interpolate them onto a denser mesh of k-points."]}, "run_times": {"this_property": ["G₀W₀@r²SCAN quasiparticle energies with their ground state (8 atoms, 3×3×3 k-mesh, 503 bands, 100 eV screening cutoff): 47 s on 4 vCPUs (AMD EPYC).", "G₀W₀@r²SCAN quasiparticle energies with their ground state (8 atoms, 4×4×4 k-mesh, 503 bands, 100 eV screening cutoff): 44 s on 16 vCPUs (AMD EPYC).", "G₀W₀@r²SCAN quasiparticle energies with their ground state (8 atoms, 128 k-points, 503 bands, 100 eV screening cutoff): 3.0 min on 60 vCPUs (Intel Xeon).", "r²SCAN+rVV10 single point with band energies, 2 runs (8 atoms, 128 k-points): 19 s (bands at 27 k-points) and 22 s (bands at 28 k-points) on 4 vCPUs (AMD EPYC).", "G₀W₀@r²SCAN quasiparticle energies without the basis correction, with their ground state (8 atoms, 4×4×4 k-mesh, 503 bands, 100 eV screening cutoff): 2.9 min on 4 vCPUs (Intel Xeon).", "G₀W₀@r²SCAN quasiparticle energies with the basis correction, with their ground state (8 atoms, 4×4×4 k-mesh, 306 bands, 100 eV screening cutoff): 2.8 min on 4 vCPUs (Intel Xeon).", "r²SCAN single point, 2 runs (8 atoms): 11 s (48 k-points) and 28 s (200 k-points) on 4 vCPUs (AMD EPYC).", "r²SCAN single point with band energies (8 atoms, 128 k-points, bands at 194 k-points): 14 s on 16 vCPUs (AMD EPYC).", "r²SCAN single point with band energies (8 atoms, 128 k-points, bands at 5 k-points): 16 s on 4 vCPUs (AMD EPYC).", "r²SCAN+SOC single point with band energies (8 atoms, 75 k-points, with a search for the band edges over many further k-points): 17 s on 16 vCPUs (AMD EPYC).", "Together these used 3.9 vCPU-hours."]}}